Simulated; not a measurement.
{"formula": "PbAcCu2F8", "space_group": "I-4", "property": "relaxed structure and formation energy", "method": {"name": "r²SCAN+U (U = 3 eV on Cu)", "program": "dft", "known_error": "On oxides, oxysalts and halides of mono- and divalent Cu in our tests, each left out of the fit of its elements' energies, it missed measured formation enthalpies by 0.02 eV per atom on average."}, "notes": ["A learned potential took the relaxation's first steps, and DFT finished it. No distortion of lower symmetry was looked for, except any that an order of spins or orbitals brings, so the crystal may be unstable against one.", "The values with spin–orbit coupling rest on a further run, with no atom moved and the spins started along c. All the others leave it out. In our tests on four compounds of Pb, formation energies lay 0.12 eV per atom below measured enthalpies on average without the coupling, and 0.03 below with it.", "The hull is built from a list of measured and predicted phases of these elements, in the same method. Most of those were relaxed by a learned potential and then loosely by DFT, which in a few left the potential's cell as it was.", "The energies of the metals with a U, and of O₂, F₂ and Cl₂, each have a shift that is fitted to measured formation enthalpies.", "The states at the Fermi level are averaged over about 0.1 eV.", "A label such as Cu1 counts that element's sites, in the structure's order.", "The formation energy is relative to fcc Pb, Cu's fitted energy, fcc Ac and F₂'s fitted energy.", "Our list of phases has no other structure of this formula, so none was compared.", "Actinium has no stable isotope, so this crystal is radioactive.", "r²SCAN+U can choose the wrong magnetic order, or give one to a crystal that really has none."], "caution": "Some of these results are doubtful; see the notes after them.", "values": {"formation_energy_eV_per_atom": -2.764, "energy_above_hull_meV_per_atom": 121, "band_gap_eV": 0.0, "states_at_fermi_level_per_eV_per_atom": 0.86, "unenhanced_sommerfeld_coefficient_mJ_per_K2_per_mol_of_atoms": 2.02, "density_g_per_cm3": 6.31, "volume_Å3_per_atom": 15.64, "magnetic_order": "ferromagnetic", "kind_of_order_is_decided_in_this_method": false, "net_moment_μB_per_formula_unit": 1.0, "formation_energy_with_spin_orbit_eV_per_atom": -2.73, "band_gap_with_spin_orbit_eV": 0.0, "states_at_fermi_level_with_spin_orbit_per_eV_per_atom": 0.85, "dimensions_of_bonding": 3, "is_polar": false, "nearest_neighbours_Å": {"Cu–F": 1.98, "Ac–F": 2.48, "Pb–F": 2.51}, "neighbours": {"Pb": "8 F (4 at 2.51 and 4 at 2.58 Å) [PbF₈ triangular dodecahedron]", "Cu1": "4 F at 2.00 Å [CuF₄, with angles of 101 and 129°]", "Cu2": "4 F at 1.98 Å [CuF₄, with angles of 99 and 132°]", "Ac": "8 F (4 at 2.48 and 4 at 2.54 Å) [AcF₈ triangular dodecahedron]", "F1": "1 Cu at 2.00 Å, 1 Pb at 2.51 Å and 1 Ac at 2.54 Å", "F2": "1 Cu at 1.98 Å, 1 Ac at 2.48 Å and 1 Pb at 2.58 Å"}, "lowest_mixture_of_other_formulas": [{"formula": "Pb2CuF6", "space_group": "P2_1/c", "share_of_atoms": 0.375, "formation_energy_eV_per_atom": -2.358, "structure_is_from": "our own calculations"}, {"formula": "AcF3", "space_group": "P6_3cm", "share_of_atoms": 0.333, "formation_energy_eV_per_atom": -4.593, "structure_is_by_analogy": true}, {"formula": "CuF2", "space_group": "P2_1/c", "share_of_atoms": 0.25, "formation_energy_eV_per_atom": -1.878, "structure_is_from": "the Materials Project"}, {"formula": "Cu", "share_of_atoms": 0.042}], "energy_above_that_mixture_meV_per_atom": 121}, "structure": {"cell": {"a": 5.678, "c": 11.64}, "sites": [["Pb", "2a", 0, 0, 0], ["Cu", "2b", 0, 0, 0.5], ["Cu", "2c", 0, 0.5, 0.25], ["Ac", "2d", 0, 0.5, 0.75], ["F", "8g", 0.1485, 0.2805, 0.5745], ["F", "8g", 0.148, 0.7818, 0.181]], "relaxed_in": "r²SCAN+U (U = 3 eV on Cu)", "before_relaxation": {"source": "a calculated one from the Alexandria database", "space_group": "I-4", "cell": {"a": 5.74, "c": 11.724}, "sites": [["Pb", "2a", 0, 0, 0], ["Cu", "2b", 0, 0, 0.5], ["Cu", "2c", 0, 0.5, 0.25], ["Ac", "2d", 0, 0.5, 0.75], ["F", "8g", 0.146, 0.2828, 0.5732], ["F", "8g", 0.151, 0.7835, 0.1824]]}}, "notes_on_the_results": {"notes": ["Through its 8 F, Pb shares edges with 4 Ac, and corners with 8 Cu. Through its 4 F, each Cu shares corners with 4 Pb and 4 Ac. Through its 8 F, Ac shares edges with 4 Pb, and corners with 8 Cu.", "The lowest calculated mixture of competing phases rests on the fitted energy of Cu, with which that metal's compounds are usually off by 0.1 eV for each of its atoms, and seldom by over 0.3. Alloys and other metal-rich compounds of Cu are left out in r²SCAN+U, and one of them might lower the mixture.", "The magnetic order is undecided, since the lowest states are too close to rank with confidence.", "The Cu ions lie on a symmetry axis and, by a rough count from the net moment, may have their d level partly filled. Uniform strains that split it led to no clearly lower state, but no run started from a Jahn–Teller distortion that alternates from ion to ion. So r²SCAN+U could have missed a gap that needs such a distortion, or an order of the orbitals or charges.", "Occupations of the d shells' natural orbitals, out of 1 for each spin, with U = 3 eV on Cu: Cu1, majority 1.00 × 3, 0.99 × 2 and minority 1.00 × 3, 0.99, 0.60; Cu2, majority 1.00 × 3, 0.99 × 2 and minority 1.00 × 3, 0.99, 0.54.", "The electrons with a U may settle in several states, and this is the lowest that a search found in this cell.", "Any gap is under 0.05 eV. Its Fermi level lies less than 0.1 eV above a gap of about 1.7 eV, with 1 electron between them for every 12 atoms, and less than 0.1 eV below a gap of about 2.9 eV, with 1 hole between them for every 12 atoms.", "The crystal comes out as a metal with its U, which suits insulators: a U favours moments, and an order of charges or orbitals that would open a gap can be missed."]}, "run_times": {"relaxation_and_ground_state": ["The learned potential PET-MAD, first guess at the structure, which DFT may not use (12 atoms): 10 s on 4 vCPUs (Intel Xeon).", "r²SCAN+U single point, 13 runs (12 atoms): from 30 s (32 k-points, spin-polarised, light settings) to 2.0 min (4×4×4 k-mesh, spin-polarised) on 4 vCPUs (Intel Xeon), summing to 18 min.", "r²SCAN+U single point, 5 runs (spin-polarised, light settings): from 67 s (24 atoms, 64 k-points) to 2.6 min (48 atoms, 32 k-points) on 16 vCPUs (Intel Xeon), summing to 8.9 min.", "r²SCAN+U search for the lowest filling of the orbitals, 2 runs (12 atoms, 16 k-points, spin-polarised, light settings): 28 to 93 s each on 4 vCPUs.", "r²SCAN+U relaxation, 5 runs (spin-polarised): from 2.4 min (12 atoms, 432 k-points, 2 steps) to 29 min (24 atoms, 288 k-points, 2 steps) on 16 vCPUs (Intel Xeon), summing to 42 min.", "r²SCAN+U relaxation (48 atoms, 144 k-points, spin-polarised, 2 steps): 37 min on 32 vCPUs (Intel Xeon).", "r²SCAN+U single point with band energies, 2 runs (12 atoms, 576 k-points, spin-polarised): 58 s (bands at 11 k-points) and 85 s (bands at 151 k-points) on 16 vCPUs (AMD EPYC).", "r²SCAN+U single point with density of states (12 atoms, 5×5×5 k-mesh, 10×10×10 k-mesh for the density of states, spin-polarised): 49 s on 16 vCPUs (Intel Xeon).", "r²SCAN+U+SOC single point with density of states (12 atoms, 5×5×5 k-mesh, 10×10×10 k-mesh for the density of states): 7.9 min on 16 vCPUs (Intel Xeon).", "Together these used 38 vCPU-hours."]}}